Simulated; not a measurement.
{"formula": "Lu2PbAt2", "space_group": "P-3m1", "property": "refractive index and optical absorption", "method": {"name": "r²SCAN+rVV10 by independent particles, moved to HSE06's gap, without excitons, local fields, phonons or spin–orbit coupling", "program": "dft", "known_error": "In our test on PbTe, whose gap spin–orbit coupling nearly closes, this method falsely made it a solar cell of 28% efficiency."}, "notes": ["Local fields would lower the index and the absorption most for light polarised perpendicular to its layers. In our tests on four layered semiconductors, that index less the one within the layers was 0.2 to 0.6 too high, so a large birefringence may be half the real one, and a small one many times too small or of the wrong sign. If p, d or f levels of Pb and At form a band edge, spin–orbit coupling mixes them, which can shrink the spread between polarisations.", "The onsets share the error of HSE06's gap. In our tests on ten halides of Tl or Pb, HSE06 without spin–orbit coupling missed the measured gap by 0.3 eV on average, either way.", "In our tests on five halides of Tl or Pb, HSE06's gap with the coupling was 0.4 to 1.0 eV narrower than the measured one.", "The remaining notes are on the crystal's structure and ground state.", "Nearly all the compounds of At from which the hull is built are copies of like elements' compounds, so a missing competing phase is likelier than usual.", "Spin–orbit coupling, left out unless a result names it, is strong in At. In our r²SCAN tests it raised four astatides' formation energies by 0.2 eV per At atom, lowered KAtF₄'s by as much, and narrowed the astatides' gaps by up to 0.9 eV.", "Without spin–orbit coupling, the gap in r²SCAN+rVV10 of a compound of Pb, Bi or Po can be far wider than the real one, as it is in PbTe and Bi₂Te₃.", "With spin–orbit coupling a gap in r²SCAN+rVV10 is usually too narrow, so it needn't be nearer the real one than the gap without."], "caution": "Some of these results are doubtful; see the notes after them.", "values": {"refractive_index_at_long_wavelengths": 3.34, "electronic_permittivity": 11.2, "refractive_index_at_589_nm": 2.44, "refractive_index_at_589_nm_by_polarisation": {"across c": 1.9, "along c": 3.52}, "birefringence_at_long_wavelengths": 0.606, "birefringence_at_589_nm": 1.624, "abbe_number": null, "onset_of_direct_absorption_at_1_per_μm_eV": 1.14, "onset_above_band_gap_eV": 0.73, "onset_of_direct_absorption_at_10_per_μm_eV": 1.21, "direct_absorption_at_589_nm_per_μm": 27, "efficiency_of_an_ideal_solar_cell_0.5_μm_thick_by_direct_absorption_percent": 6.0}, "structure": {"cell": {"a": 4.356, "c": 10.761}, "sites": [["Pb", "1a", 0, 0, 0], ["Lu", "2d", "1/3", "2/3", 0.1499], ["At", "2d", "1/3", "2/3", 0.6635]], "relaxed_in": "r²SCAN+rVV10", "starting_structure": "a guess, made by putting other elements into a known structure and scaling its cell"}, "ground_state": {"method": "r²SCAN+rVV10", "program": "dft", "energy_above_hull_meV_per_atom": 6, "magnetic_order": "none"}, "notes_on_the_results": {"notes": ["Spin–orbit coupling takes much of HSE06's gap, so this spectrum, which lacks it, may be far from the real one.", "Every transition is moved up by 0.22 eV, which makes the least direct gap 1.14 eV, as in HSE06. The band gap in HSE06 is 0.41 eV, and without phonons nothing is absorbed between the two.", "The transition across r²SCAN+rVV10's least direct gap, at M, is allowed: its Kane energy 2|p|²/m is 1.72 eV, as a mean over polarisations (2.6 across c and 0.00 along c).", "Some polarisation reaches 1 per μm at 1.14 eV, and at 1.76 eV all of them do, a spread of 0.62 eV. By axis, it is first reached at 1.14 eV across c and 1.76 eV along c.", "Up to 8 eV, the mean ε₂, smoothed by 0.1 eV, has peaks of 11 at 1.4 eV, 9.3 at 4.6 eV and 10 at 5.6 eV.", "Light of 589 nm lies above the direct gap, so the index there is the real part of a complex one, which we haven't tested and which can change fast with the wavelength. The mean index doesn't rise from 656 nm to 486, where it is 2.93 and 2.61, so it has no Abbe number.", "The mean indices, the absorption, its onsets and the efficiency are from n and k averaged over the three principal polarisations, whose permittivities are the eigenvalues of the complex tensor. The electronic permittivity is the mean of those eigenvalues in the static limit, and so needn't be the mean index squared. At 589 nm the three polarisations have indices of 1.90, 1.90 and 3.52, and coefficients 4πk/λ of 35, 35 and 11 per μm. Where the polarisations differ much, a real film or powder can be far from their mean, depending on its grains' size and orientation.", "Sunlight (AM1.5G) offers 66.9 mA/cm² above the band gap of 0.41 eV, of which a film 500 nm thick on a mirror, with no reflection at its front, absorbs 42.9 by direct transitions. With only the radiative loss of a perfect absorber with that gap, a film's efficiency would be 6.0%. With so indirect a gap a real film also absorbs with a phonon's help, as silicon does, and could be far more efficient.", "Spin–orbit coupling, which is left out, leaves little or no band gap, and may move the onsets too. A solar cell's efficiency could be far from this one.", "The remaining notes are on the crystal's structure and ground state.", "Spin–orbit coupling takes the ground state's density of states at the Fermi level from 0.00 to 0.10 per eV per atom."]}, "run_times": {"this_property": ["HSE06 single point (5 atoms, 72 k-points): 24 s on 16 vCPUs (Intel Xeon).", "r²SCAN+rVV10 single point with independent-particle optics, 2 runs (5 atoms, 243 k-points): 24 s (1 k-point for the optics, 20 empty bands) and 7.3 min (41 empty bands, k·p interpolation between the k-points) on 4 vCPUs (Intel Xeon).", "Together these used 37 vCPU-minutes."]}}